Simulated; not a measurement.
{"formula": "Zn2SiO5", "space_group": "Imm2", "property": "effective masses", "method": {"name": "r²SCAN without spin–orbit coupling or phonons, as the bare bands' conductivity masses, averaged over each edge's carriers at 300 K", "program": "The DFT code and BoltzTraP2 26.3.1", "known_error": "We have no test on bands as narrow as its holes', whose masses depend strongly on the functional, and whose real carriers often hop as small polarons, while in our tests the electrons' masses of 12 semiconductors were 8% off HSE06's."}, "notes": ["A carrier's mass is the harmonic mean over directions.", "The distance to the next band is the least at one k-point, among the states within 0.1 eV of the edge.", "Coordinates of k are in the reciprocal axes of the conventional cell.", "The remaining notes are on the crystal's structure and ground state.", "The gap in r²SCAN is typically 20 to 30% too narrow, by our tests."], "values": {"electron_mass_mₑ": 0.53, "electron_masses_by_direction_mₑ": {"along b": 0.5, "along a": 0.53, "along c": 0.57}, "electron_density_of_states_mass_mₑ": 0.52, "effective_density_of_conduction_states_at_300_K_per_cm3": 9.4e+18, "conduction_bottom_at": "Γ", "distance_to_the_next_conduction_band_eV": 1.49, "hole_mass_mₑ": 10, "hole_masses_by_direction_mₑ": {"along b": 7.2, "along a": 8.2, "along c": 35}, "hole_density_of_states_mass_mₑ": 13, "effective_density_of_valence_states_at_300_K_per_cm3": 1.2e+21, "valence_top_at": "near k = (0.34, 0, 0)", "distance_to_the_next_valence_band_eV": 0.86}, "structure": {"cell": {"a": 7.685, "b": 11.145, "c": 5.067}, "sites": [["Zn", "8e", 0.2239, 0.1546, 0], ["Si", "4d", 0, 0.1375, 0.4896], ["O", "2a", 0, 0, 0.379], ["O", "2b", 0, 0.5, 0.3185], ["O", "4c", 0.3478, 0, 0.9862], ["O", "4d", 0, 0.1441, 0.8091], ["O", "8e", 0.1731, 0.1994, 0.3671]], "relaxed_in": "r²SCAN", "starting_structure": "a calculated one from the Alexandria database"}, "ground_state": {"method": "r²SCAN", "program": "dft", "energy_above_hull_meV_per_atom": 116, "magnetic_order": "none"}, "run_times": {"this_property": ["r²SCAN single point with band energies (16 atoms, 45 k-points, bands at 54 k-points): 21 s on 4 vCPUs (AMD EPYC).", "r²SCAN single point with band energies, 4 runs (16 atoms, 45 k-points): from 10 s (bands at 91 k-points) to 21 s (bands at 320 k-points) on 16 vCPUs (AMD EPYC), summing to 64 s.", "BoltzTraP2, band interpolation and Boltzmann transport (16 atoms, 2 bands, 308 irreducible k-points): 3 s on 4 vCPUs (Intel Xeon).", "Together these used 19 vCPU-minutes."]}}